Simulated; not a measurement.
{"title": "SiCl₂(g) + Cl* → SiCl₃*, at a surface Si atom on Cl-covered Si(001)-2×1, strained by +1.5% in its plane", "sort": "insertion in a surface bond", "process": "epitaxy on Si from the vapour, or its doping, pretreatment or contamination", "equation": "SiCl₂(g) + Cl* → SiCl₃*", "surface": "Cl-covered Si(001)-2×1, strained by +1.5% in its plane: rows of dimers, eight to a cell. Each dangling bond bears Cl. The site is a surface Si atom. In the equation, * marks a group on the surface.", "molecules": ["dichlorosilylene"], "series": [{"series": "insertion in a surface bond, as the strain changes (reaction: SiCl₂(g) + Cl* → SiCl₃*; crystal: Si; face: (001)-2×1; cover of the other sites: Cl; at a surface Si atom)", "what_changes": "the strain", "here": "strained by +1.5% in its plane"}], "method": {"slab": "The slab has 7 atomic layers, and was built, before its strain, at the bulk's r²SCAN+rVV10 lattice constants. Its lowest two layers are held, as is the underside's ending of H. The top's reconstruction and cover were chosen, and weren't tested against others. For this record DFT relaxed all but the 64 held atoms of the slab's 160 (Si₁₁₂H₃₂Cl₁₆), in a periodic cell of 15.61 by 15.61 Å at 90° (2.44 nm²) that is 27.5 Å high.", "dft": "Plane-wave PAW DFT in our DFT code, with a cutoff of 510 eV (around which the plane waves fade out), the single k-point (0.25, 0.25), Gaussian smearing of 0.02 eV and a dipole correction. Each gas is one molecule in a box, at the same cutoff. Structures were converged on r²SCAN+rVV10's own forces, to 0.03 eV/Å unless a doubt says otherwise, by our optimiser, in which a learned potential only chooses the next point. Each energy is then a single point with a search for lower electronic states, magnetic ones included. The values in HSE06-D3(BJ), rev-vdW-DF2, RPBE and ωB97M-V are such single points on r²SCAN+rVV10's structures, and not those methods' own minima or saddles. RPBE has no dispersion term, so can put a state that dispersion binds, as it does a large adsorbed molecule, far too high. The values on a finer k-mesh are single points on the same structures. VASP 6.6.1 repeated r²SCAN+rVV10's single points, with its own PAW datasets and a cutoff of 600 eV.", "search": "Paths were searched with the potential PET-MAD (PET-MAD-S 1.6, learned from r²SCAN without spin), with D3(BJ) added. From 1 choice of reacting atoms it relaxed 99 poses with the bonds half made, tried to climb from 5 of them to saddles, and drove the bonds from 10 other starts, and found 10 paths, repeats included. One of the lowest paths was then tried in DFT. Each saddle has a negative curvature in DFT, and was followed down on both sides. A lower path, or another reaction altogether, may exist. Any barrier between the gas and the path's start wasn't searched for in DFT.", "clusters": "A value “on a cluster” is the slab's in ωB97M-V, plus the named method's less ωB97M-V's on H9Cl3Si5, which is cut from each structure around the reacting atoms, with H on its 9 cut bonds. A gas is its own cluster. Those runs are our DFT code's, all-electron and scalar-relativistic, with the functionals in x2c-TZVPPall with added diffuse functions, and with no counterpoise correction. CCSD(T) is on restricted Hartree–Fock orbitals, with a frozen core and frozen natural orbitals, in x2c-TZVPPall, and MP2 adds the step to x2c-QZVPPall with diffuse functions, without extrapolating. Whatever the cluster leaves out, such as most of a molecule's binding by dispersion, stays the hybrid's. As a test of the cut, the change from r²SCAN+rVV10 to ωB97M-V in the barrier differs by 0.01 eV between cluster and slab, or 3% of that value.", "zero_point_terms": "They are harmonic, from the vibrations of 8 atoms at and around the reacting bonds, with all the others held. Each is for r²SCAN+rVV10's own states, and needn't suit a method whose value is between others.", "warnings": "The optimiser's points go through the program's interface for dynamics, which can warn of a trajectory's energy whenever the search jumps to an unrelated structure. A real change of electronic state at a given structure shows against its single point, and is then listed as a doubt."}, "known_errors": ["This sort of step hasn't been checked against measurements. Where 17 of our saddles' energies from the gas were set against experiments, mostly for small molecules on silicon and metals, r²SCAN+rVV10 was off by 0.38 eV on average (70% of their mean size), and too low in 16. On the same structures the error was 0.30 eV (55%) in rev-vdW-DF2, 0.28 eV (51%) in RPBE.", "In 94 random steps of this kind, a second search with two to four times the tries found a path more than 0.1 eV lower, or one with no barrier, in 6, where barriers averaged 1.0 eV. Six slower ones hadn't ended, and neither search can find a mechanism that wasn't among its routes.", "On our structures, mostly of non-metals, VASP's single points repeated 133 of r²SCAN+rVV10's barriers to 0.008 eV on average (1% of their mean size), and 159 reaction energies to 0.012 eV (1%). A finer k-mesh moved such values by under 0.01 eV on average (under 1%), and by 0.17 eV at most.", "Energies are electronic ones, extrapolated to no smearing, with no zero-point, thermal or entropy terms and no spin–orbit coupling. They hold for this slab and coverage, and the slab's size wasn't varied for this case."], "reacting_bonds": {"site_and_mechanism": "the Si atom enters the Si–Cl bond", "bonds_to_form": ["Si161–Si11", "Si161–Cl159"], "bonds_to_break": ["Si11–Cl159"]}, "outcome": "One saddle was found on the path.", "values": [{"quantity": "barrier", "definition": "The energy of the saddle less that of the path's start.", "eV": {"r²SCAN+rVV10": 0.28, "CCSD(T) on a cluster": 0.51, "HSE06-D3(BJ)": 0.3, "rev-vdW-DF2": 0.33, "RPBE": 0.78, "ωB97M-V": 0.49, "r²SCAN+rVV10 on a finer k-mesh": 0.28, "r²SCAN+rVV10 in VASP": 0.29}, "agreement": "The slab's 4 methods with dispersion span 0.21 eV, or 75% of r²SCAN+rVV10's value.", "zero_point_term_to_add_eV": {"r²SCAN+rVV10": 0.0}}, {"quantity": "saddle's energy from the gas", "definition": "The energy of the saddle less that of the reactants apart. It's negative where the saddle lies below the gas's level.", "eV": {"r²SCAN+rVV10": 0.01, "CCSD(T) on a cluster": 0.22, "HSE06-D3(BJ)": -0.07, "rev-vdW-DF2": 0.08, "RPBE": 0.94, "ωB97M-V": 0.18, "r²SCAN+rVV10 on a finer k-mesh": 0.01, "r²SCAN+rVV10 in VASP": 0.01}, "agreement": "The slab's 4 methods with dispersion disagree on the sign, and span 0.25 eV.", "zero_point_term_to_add_eV": {"r²SCAN+rVV10": 0.02}}, {"quantity": "reverse barrier", "definition": "The energy of the saddle less that of the path's end.", "eV": {"r²SCAN+rVV10": 1.77, "CCSD(T) on a cluster": 1.94, "HSE06-D3(BJ)": 1.77, "rev-vdW-DF2": 1.48, "RPBE": 1.33, "ωB97M-V": 1.77, "r²SCAN+rVV10 on a finer k-mesh": 1.77, "r²SCAN+rVV10 in VASP": 1.79}, "agreement": "The slab's 4 methods with dispersion span 0.29 eV, or 16% of r²SCAN+rVV10's value.", "zero_point_term_to_add_eV": {"r²SCAN+rVV10": -0.05}}, {"quantity": "largest rise", "definition": "Each method's own largest rise from one state to a later one, between the reactants and the products, among the states that it calculated. In r²SCAN+rVV10 it's from the path's start to the saddle.", "eV": {"r²SCAN+rVV10": 0.28, "CCSD(T) on a cluster": 0.51, "HSE06-D3(BJ)": 0.3, "rev-vdW-DF2": 0.33, "RPBE": 0.94, "ωB97M-V": 0.49, "r²SCAN+rVV10 on a finer k-mesh": 0.28, "r²SCAN+rVV10 in VASP": 0.29}, "agreement": "The slab's 4 methods with dispersion span 0.21 eV, or 75% of r²SCAN+rVV10's value.", "zero_point_term_to_add_eV": {"r²SCAN+rVV10": 0.0}}, {"quantity": "adsorption energy", "definition": "The energy of the path's start less that of the reactants apart. It's negative where the gas binds, before it reacts. Only places near the reacting sites were searched.", "eV": {"r²SCAN+rVV10": -0.28, "CCSD(T) on a cluster": -0.28, "HSE06-D3(BJ)": -0.36, "rev-vdW-DF2": -0.25, "RPBE": 0.16, "ωB97M-V": -0.31, "r²SCAN+rVV10 on a finer k-mesh": -0.28, "r²SCAN+rVV10 in VASP": -0.29}, "agreement": "The slab's 4 methods with dispersion agree on the sign, and span 0.11 eV, or 39% of r²SCAN+rVV10's value. RPBE, without dispersion, has the opposite sign to r²SCAN+rVV10.", "zero_point_term_to_add_eV": {"r²SCAN+rVV10": 0.01}}, {"quantity": "reaction energy", "definition": "The energy of the path's end less that of the reactants apart. It's negative where the step releases energy. The product is the minimum in which this path ends, and may not be the lowest.", "eV": {"r²SCAN+rVV10": -1.77, "CCSD(T) on a cluster": -1.72, "HSE06-D3(BJ)": -1.84, "rev-vdW-DF2": -1.4, "RPBE": -0.39, "ωB97M-V": -1.59, "r²SCAN+rVV10 on a finer k-mesh": -1.77, "r²SCAN+rVV10 in VASP": -1.78}, "agreement": "The slab's 4 methods with dispersion agree on the sign, and span 0.44 eV, or 25% of r²SCAN+rVV10's value. RPBE, without dispersion, has the same sign as r²SCAN+rVV10.", "zero_point_term_to_add_eV": {"r²SCAN+rVV10": 0.07}}], "rate_constants": {"about": "log₁₀ of rates in s⁻¹ over one saddle at one site, by harmonic transition-state theory. Each takes its method's energies, and r²SCAN+rVV10's quantum vibrations of the atoms that the zero-point terms cover, with those under 50 cm⁻¹ raised to that. The spread is that of the methods with dispersion. It isn't the whole error, since tunnelling, other paths, anharmonic motion and the other atoms' entropy are left out. None is given where a barrier is too low for the theory, or from a molecule that the method binds by under 3kT. They haven't been checked against measurements, and aren't rates of growth or etching.", "tables": [{"of": "From the gas over the saddle. It's for a free site and an ideal gas at 1 Torr, and holds while adsorbed molecules mostly desorb again. None is given where they would mostly fill the site.", "rates": [{"celsius": 400, "log10_per_second": {"r²SCAN+rVV10": 0.5, "CCSD(T) on a cluster": -1.1, "HSE06-D3(BJ)": 1.0, "rev-vdW-DF2": -0.1, "RPBE": -6.5, "ωB97M-V": -0.8}, "spread_in_decades": 2.1}, {"celsius": 600, "log10_per_second": {"r²SCAN+rVV10": 0.7, "CCSD(T) on a cluster": -0.5, "HSE06-D3(BJ)": 1.1, "rev-vdW-DF2": 0.3, "RPBE": -4.7, "ωB97M-V": -0.3}, "spread_in_decades": 1.6}, {"celsius": 800, "log10_per_second": {"r²SCAN+rVV10": 0.9, "CCSD(T) on a cluster": -0.1, "HSE06-D3(BJ)": 1.3, "rev-vdW-DF2": 0.6, "RPBE": -3.5, "ωB97M-V": 0.1}, "spread_in_decades": 1.4}, {"celsius": 1000, "log10_per_second": {"r²SCAN+rVV10": 1.0, "CCSD(T) on a cluster": 0.2, "HSE06-D3(BJ)": 1.3, "rev-vdW-DF2": 0.8, "RPBE": -2.6, "ωB97M-V": 0.4}, "spread_in_decades": 1.1}]}, {"of": "From the path's start over the saddle. The molecule can desorb instead, so this doesn't rank gases by how readily they react.", "rates": [{"celsius": 400, "log10_per_second": {"r²SCAN+rVV10": 9.4, "CCSD(T) on a cluster": 7.7, "HSE06-D3(BJ)": 9.3, "rev-vdW-DF2": 9.1, "RPBE": null, "ωB97M-V": 7.9}, "spread_in_decades": 1.7}, {"celsius": 600, "log10_per_second": {"r²SCAN+rVV10": 9.9, "CCSD(T) on a cluster": 8.6, "HSE06-D3(BJ)": 9.8, "rev-vdW-DF2": 9.6, "RPBE": null, "ωB97M-V": 8.7}, "spread_in_decades": 1.3}, {"celsius": 800, "log10_per_second": {"r²SCAN+rVV10": null, "CCSD(T) on a cluster": null, "HSE06-D3(BJ)": 10.1, "rev-vdW-DF2": null, "RPBE": null, "ωB97M-V": 9.2}}, {"celsius": 1000, "log10_per_second": {"r²SCAN+rVV10": null, "CCSD(T) on a cluster": null, "HSE06-D3(BJ)": 10.4, "rev-vdW-DF2": null, "RPBE": null, "ωB97M-V": null}}]}, {"of": "Backwards from the path's end over the saddle.", "rates": [{"celsius": 400, "log10_per_second": {"r²SCAN+rVV10": 0.5, "CCSD(T) on a cluster": -0.8, "HSE06-D3(BJ)": 0.5, "rev-vdW-DF2": 2.7, "RPBE": 3.8, "ωB97M-V": 0.5}, "spread_in_decades": 3.5}, {"celsius": 600, "log10_per_second": {"r²SCAN+rVV10": 3.5, "CCSD(T) on a cluster": 2.6, "HSE06-D3(BJ)": 3.5, "rev-vdW-DF2": 5.2, "RPBE": 6.1, "ωB97M-V": 3.5}, "spread_in_decades": 2.6}, {"celsius": 800, "log10_per_second": {"r²SCAN+rVV10": 5.4, "CCSD(T) on a cluster": 4.6, "HSE06-D3(BJ)": 5.4, "rev-vdW-DF2": 6.8, "RPBE": 7.5, "ωB97M-V": 5.4}, "spread_in_decades": 2.2}, {"celsius": 1000, "log10_per_second": {"r²SCAN+rVV10": 6.7, "CCSD(T) on a cluster": 6.1, "HSE06-D3(BJ)": 6.7, "rev-vdW-DF2": 7.9, "RPBE": 8.5, "ωB97M-V": 6.7}, "spread_in_decades": 1.8}]}]}, "states": {"about": "All of these are r²SCAN+rVV10's, unless a key names another method. An atom's number is its place in the cell, and a bonded neighbour is any atom within about 1.3 times the sum of the covalent radii, which at a saddle can be a mere contact. Energies count from the surface before the step, with any arriving gas far away. An imaginary wavenumber is from DFT's curvature along a direction that the optimiser's model gave, so its size is a lower limit. Bader's charges are left out where their basins were doubtful, and on a slab with covalent bonds between like atoms, where their signs can mislead. Löwdin's are on another scale, and are too positive by the electrons that their orbitals miss, as their mean shows. A slab's gap and edges are those of the whole thin slab at its k-points, surface states and underside included, so they aren't the material's own. Those points omit Γ, so they can overstate even the slab's gap, and serve only to compare states. Where a molecule has no bound empty level, its LUMO is a state of its box. The dipole is the whole cell's, and is positive where its positive end is on top.", "in_order": [{"state": "the surface before the step", "is": "a minimum", "lengths_Å": {"Si11–Cl159": 2.06}, "bonded_neighbours_Å": {"Si11": "Cl159 2.06, Si23 2.37, Si27 2.37, Si12 2.43", "Cl159": "Si11 2.06"}, "loewdin_charges_e": {"Si11": 0.37, "Cl159": -0.2, "mean of all atoms": 0.04}, "gap_eV": {"r²SCAN+rVV10": 1.68, "HSE06-D3(BJ)": 2.14}, "band_edges_from_the_vacuum_eV": {"r²SCAN+rVV10": {"highest_filled": -6.4, "lowest_empty": -4.72}, "HSE06-D3(BJ)": {"highest_filled": -6.73, "lowest_empty": -4.59}}, "dipole_e_Å": -1.24}, {"state": "the arriving gas", "is": "a molecule of SiCl₂", "bonded_neighbours_Å": {"Si161": "Cl162 2.08, Cl163 2.08"}, "loewdin_charges_e": {"Si161": 0.6, "mean of all atoms": 0.06}, "homo_lumo_gap_eV": {"r²SCAN+rVV10": 3.3, "HSE06-D3(BJ)": 4.12}}, {"state": "the path's start", "is": "a minimum", "energy_eV": -0.28, "lengths_Å": {"Si161–Si11": 4.66, "Si161–Cl159": 3.18, "Si11–Cl159": 2.08}, "bonded_neighbours_Å": {"Si11": "Cl159 2.08, Si23 2.37, Si27 2.37, Si12 2.43", "Cl159": "Si11 2.08", "Si161": "Cl163 2.09, Cl162 2.09"}, "loewdin_charges_e": {"Si11": 0.36, "Cl159": -0.17, "Si161": 0.55, "mean of all atoms": 0.04}, "gap_eV": {"r²SCAN+rVV10": 1.66, "HSE06-D3(BJ)": 2.13}, "dipole_e_Å": -1.47}, {"state": "the saddle", "is": "a saddle", "energy_eV": 0.01, "lengths_Å": {"Si161–Si11": 2.78, "Si161–Cl159": 2.5, "Si11–Cl159": 2.22}, "angles_deg": {"Cl159–Si11–Si161": 59, "Si11–Cl159–Si161": 72}, "imaginary_wavenumber_per_cm": 86, "bonded_neighbours_Å": {"Si11": "Cl159 2.22, Si27 2.38, Si23 2.40, Si12 2.48", "Cl159": "Si11 2.22, Si161 2.50", "Si161": "Cl162 2.07, Cl163 2.07, Cl159 2.50"}, "loewdin_charges_e": {"Si11": 0.28, "Cl159": -0.14, "Si161": 0.59, "mean of all atoms": 0.04}, "gap_eV": {"r²SCAN+rVV10": 1.62, "HSE06-D3(BJ)": 2.08}, "dipole_e_Å": -1.29}, {"state": "the path's end", "is": "a minimum", "energy_eV": -1.77, "lengths_Å": {"Si161–Si11": 2.35, "Si161–Cl159": 2.05, "Si11–Cl159": 3.48}, "bonded_neighbours_Å": {"Si11": "Si161 2.35, Si27 2.38, Si23 2.38, Si12 2.43", "Cl159": "Si161 2.05", "Si161": "Cl162 2.03, Cl163 2.03, Cl159 2.05, Si11 2.35"}, "loewdin_charges_e": {"Si11": -0.04, "Cl159": -0.2, "Si161": 0.93, "mean of all atoms": 0.04}, "gap_eV": {"r²SCAN+rVV10": 1.68, "HSE06-D3(BJ)": 2.15}, "dipole_e_Å": -1.19}]}, "structures": {"about": "Positions in Å of the reacting groups and the atoms that hold them, with the vacuum along +z. The slab is periodic in its plane, so two bonded atoms may be printed a cell apart. The minima and saddles are r²SCAN+rVV10's.", "the path's start": "Si11 8.54 7.80 14.85; Si12 10.97 7.80 14.87; Si23 7.91 5.85 13.67; Si27 7.90 9.76 13.68; Cl159 7.80 7.76 16.79; Si161 9.21 9.25 19.23; Cl162 7.25 9.61 19.87; Cl163 9.56 7.36 20.05", "the saddle": "Si11 8.54 7.84 14.95; Si12 11.02 7.78 14.86; Si23 7.94 5.89 13.68; Si27 7.92 9.76 13.70; Cl159 6.91 7.54 16.43; Si161 8.93 8.41 17.64; Cl162 7.99 9.38 19.21; Cl163 9.42 6.58 18.47", "the path's end": "Si11 8.57 7.81 14.93; Si12 11.00 7.81 14.88; Si23 7.93 5.84 13.74; Si27 7.90 9.76 13.74; Cl159 6.09 6.14 16.71; Si161 7.62 7.46 17.05; Cl162 6.79 9.08 17.96; Cl163 8.94 6.61 18.34"}, "run_times": ["relaxations with the learned potential PET-MAD and D3(BJ) (160 atoms): 28 s on 8 vCPUs (Intel Xeon).", "search for the step's paths with the learned potential PET-MAD and D3(BJ) (163 atoms): 3,164 s on 16 vCPUs (AMD EPYC).", "r²SCAN+rVV10 relaxation in our DFT code, with the learned potential PET-MAD choosing the steps, 2 runs (160 to 163 atoms): 101 s each on 16 vCPUs (AMD EPYC).", "r²SCAN+rVV10 single point in our DFT code, with a search for lower electronic states, 5 runs (160 to 163 atoms): 189 to 335 s each on 16 vCPUs (AMD EPYC, Intel Xeon).", "r²SCAN+rVV10 relaxation of a molecule in our DFT code, with the learned potential PET-MAD choosing the steps (3 atoms): 15 s on 8 vCPUs (AMD EPYC).", "r²SCAN+rVV10 single point of a molecule in our DFT code, with a search for lower electronic states, 2 runs (3 atoms): 24 to 34 s each on 8 vCPUs (AMD EPYC).", "r²SCAN+rVV10 search for saddles and their ends in our DFT code, with the learned potential PET-MAD choosing the steps (163 atoms): 792 s on 16 vCPUs (AMD EPYC).", "rev-vdW-DF2 single point of a molecule in our DFT code, with a search for lower electronic states (3 atoms): 11 s on 8 vCPUs (AMD EPYC).", "RPBE single point of a molecule in our DFT code, with a search for lower electronic states (3 atoms): 6 s on 8 vCPUs (AMD EPYC).", "HSE06-D3(BJ) single point of a molecule in our DFT code, with a search for lower electronic states (3 atoms): 16 s on 8 vCPUs (AMD EPYC).", "ωB97M-V single point of a molecule in our DFT code, with a search for lower electronic states (3 atoms): 31 s on 8 vCPUs (AMD EPYC).", "rev-vdW-DF2 single point in our DFT code, with a search for lower electronic states (160 atoms): 112 s on 16 vCPUs (AMD EPYC).", "RPBE single point in our DFT code, with a search for lower electronic states (160 atoms): 99 s on 16 vCPUs (AMD EPYC).", "HSE06-D3(BJ) single point in our DFT code, with a search for lower electronic states (160 atoms): 20 s on one H200.", "ωB97M-V single point in our DFT code, with a search for lower electronic states (160 atoms): 75 s on one H200.", "r²SCAN+rVV10 single point in our DFT code, with a search for lower electronic states (160 atoms): 672 s on 32 vCPUs (Intel Xeon).", "rev-vdW-DF2 single points on 3 structures in our DFT code, with a search for lower electronic states (163 atoms): 498 s on 16 vCPUs (AMD EPYC).", "RPBE single points on 3 structures in our DFT code, with a search for lower electronic states (163 atoms): 274 s on 16 vCPUs (AMD EPYC).", "HSE06-D3(BJ) single points on 3 structures in our DFT code, with a search for lower electronic states (163 atoms): 62 s on one H200.", "ωB97M-V single points on 3 structures in our DFT code, with a search for lower electronic states (163 atoms): 234 s on one H200.", "r²SCAN+rVV10 single points on 3 structures in our DFT code, with a search for lower electronic states (163 atoms): 1,419 s on 32 vCPUs (AMD EPYC).", "r²SCAN+rVV10 force constants by finite differences in our DFT code, 4 runs (160 to 163 atoms): 537 to 902 s each on 16 vCPUs (AMD EPYC).", "r²SCAN+rVV10 force constants by finite differences in our DFT code (3 atoms): 42 s on 8 vCPUs (AMD EPYC).", "single points of a molecule or a capped cluster in HSE06-D3(BJ), ωB97M-V, r²SCAN+rVV10, in a triple-zeta basis, in our DFT code, 5 runs (3 to 17 atoms): 6 to 36 s each on 8 vCPUs (AMD EPYC, Intel Xeon).", "CCSD(T) of a molecule or a capped cluster in a triple-zeta basis, with MP2 in a quadruple-zeta one, in our DFT code, 2 runs (3 to 14 atoms): 19 to 31 s each on 8 vCPUs (AMD EPYC, Intel Xeon).", "CCSD(T) of a molecule or a capped cluster in a triple-zeta basis, with MP2 in a quadruple-zeta one, in our DFT code, 3 runs (17 atoms): 74 to 132 s each on 16 vCPUs (AMD EPYC, Intel Xeon)."]}